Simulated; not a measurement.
{"formula": "Ba7Ru4O15Br2", "space_group": "R-3m", "property": "electric field gradients and quadrupole couplings", "method": {"name": "r²SCAN", "program": "dft", "known_error": "In our tests on 74 crystals, none a known magnet or with a U, 83 quadrupole couplings lay typically 10% from the measured ones, but small ones can be far off, and in four salts with nearly degenerate d orbitals Fe's Mössbauer splittings were mostly 1.6 to 3 times too large."}, "notes": ["The gradients are for atoms at rest. Vzz is the tensor's principal value of largest size. A coupling is the size of eQVzz/h, for the isotope's tabulated quadrupole moment Q (Stone, IAEA, INDC(NDS)-0833, 2021). A site's number counts its element's sites in the structure's order.", "The gradients are those of the magnetic state, whose order, uneven filling of the orbitals or slight distortion can give a site a gradient or an asymmetry that the structure's symmetry forbids. Where it makes a site's atoms differ, the largest is given. An NQR line leaves out the hyperfine field of that order, which would split it.", "The remaining notes are on the crystal's structure and ground state.", "Without a U, r²SCAN can turn an insulating oxide or halide with moments into a metal.", "r²SCAN can give a metal moments that are too large, or that the real one lacks, and can choose the wrong order."], "caution": "The crystal's structure or ground state is in some doubt; see the notes after the results.", "structure": {"cell": {"a": 5.816, "c": 52.951}, "sites": [["Ba", "3a", 0, 0, 0], ["Ba", "6c", 0, 0, 0.0814], ["Ba", "6c", 0, 0, 0.2089], ["Ba", "6c", 0, 0, 0.2876], ["Ru", "6c", 0, 0, 0.3535], ["Ru", "6c", 0, 0, 0.4047], ["O", "9e", 0.5, 0, 0], ["O", "18h", 0.1513, 0.8487, 0.6221], ["O", "18h", 0.1604, 0.8396, 0.4226], ["Br", "6c", 0, 0, 0.1439]], "relaxed_in": "r²SCAN", "starting_structure": "a measured one from the Crystallography Open Database"}, "values": {"sites": {"Ba1": {"Vzz_1e21_V_per_m2": 4.65, "asymmetry": 0.0, "isotope": "137Ba", "quadrupole_coupling_size_MHz": 26.5, "highest_NQR_line_MHz": 13.3}, "Ba2": {"Vzz_1e21_V_per_m2": 2.04, "asymmetry": 0.0, "isotope": "137Ba", "quadrupole_coupling_size_MHz": 11.7, "highest_NQR_line_MHz": 5.83}, "Ba3": {"Vzz_1e21_V_per_m2": -12.0, "asymmetry": 0.0, "isotope": "137Ba", "quadrupole_coupling_size_MHz": 68.3, "highest_NQR_line_MHz": 34.2}, "Ba4": {"Vzz_1e21_V_per_m2": 0.26, "asymmetry": 0.0, "isotope": "137Ba", "quadrupole_coupling_size_MHz": 1.46, "highest_NQR_line_MHz": 0.729}, "Ru1": {"Vzz_1e21_V_per_m2": null}, "Ru2": {"Vzz_1e21_V_per_m2": -1.02, "asymmetry": 0.0, "isotope": "101Ru", "quadrupole_coupling_size_MHz": 11.4, "highest_NQR_line_MHz": 3.41}, "O1": {"Vzz_1e21_V_per_m2": 8.27, "asymmetry": 0.08, "isotope": "17O", "quadrupole_coupling_size_MHz": 5.12, "highest_NQR_line_MHz": 1.53}, "O2": {"Vzz_1e21_V_per_m2": -6.63, "asymmetry": 0.41, "isotope": "17O", "quadrupole_coupling_size_MHz": 4.1, "highest_NQR_line_MHz": 1.19}, "O3": {"Vzz_1e21_V_per_m2": 6.24, "asymmetry": 0.32, "isotope": "17O", "quadrupole_coupling_size_MHz": 3.86, "highest_NQR_line_MHz": 1.14}, "Br": {"Vzz_1e21_V_per_m2": 0.01}}}, "ground_state": {"method": "r²SCAN", "program": "dft", "energy_above_hull_meV_per_atom": 0, "magnetic_order": "ferrimagnetic", "kind_of_order_is_decided_in_this_method": false}, "notes_on_the_results": {"notes": ["In 10²¹ V/m², Vzz comes out as −0.12 (asymmetry 0.00) at Ru1. That isn't given as a value, since it changes much with the k-points.", "By Löwdin's projections, Br's p orbital along the axis of Vzz holds 1.80 electrons, and the two across it 1.84 each on average. These counts move charge from anions to cations, so they compare only between sites with like neighbours, and to about 0.03 electron. In our tests an imbalance of under 0.2 electron followed the gradient poorly.", "At Ba1, Ba2, Ba3, Ba4, Ru2, O1, O2 and O3, a coarser mesh of k-points may change the gradient by up to a quarter, or by 0.04 × 10²¹ V/m² where it is small.", "At Br the asymmetry comes out as 0.00, with Vzz along c (towards a neighbouring Ba), and 79Br's coupling and highest NQR line as 0.105 and 0.052 MHz. Only Vzz is given as a value, and it shows only that the gradient is near zero, since in a metal so small a one may be mostly the k-mesh's noise.", "The remaining notes are on the crystal's structure and ground state.", "The magnetic order is undecided, since the lowest states are too close to rank with confidence.", "The Ru ions lie on a symmetry axis and, by a rough count from the net moment, may have their d level partly filled, and no run started from a Jahn–Teller distortion that alternates from ion to ion. So r²SCAN could have missed a gap that needs such a distortion, or an order of the orbitals or charges.", "The ground state leaves out spin–orbit coupling, which is strong on Ru, and can change or remove the moments, and with them the order and any gap."]}, "run_times": {"this_property": ["r²SCAN single point with electric field gradients, 2 runs (28 atoms, spin-polarised): 47 s (98 k-points) and 50 s (196 k-points) on 16 vCPUs (AMD EPYC).", "r²SCAN single point (28 atoms, 200 k-points, spin-polarised): 68 s on 16 vCPUs (AMD EPYC).", "Together these used 44 vCPU-minutes."]}}